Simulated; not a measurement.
{"material": "amorphous Si₆₄Zr₂₃B₁₃ oxide", "family": "silicate glasses and oxynitrides", "design": {"base": "Si", "second": "B", "second_percent": 13, "third": "Zr", "third_percent": 23, "fourth": null, "fourth_percent": 0, "nitrogen": 0}, "nominal_atomic_percent": {"B": 4.43, "O": 65.93, "Si": 21.81, "Zr": 7.84}, "method": "One cell of this glass, which learned potentials quenched from the melt and DFT then relaxed. One cell's values scatter about the glass's. Springs kept the hot anions from pairing. So fast a quench leaves more disorder than a real glass has, and the composition may really crystallise or unmix. VASP then calculated the cells in r²SCAN+rVV10 at one k-point, without spin. A cell counts as relaxed if no force is over 0.15 eV/Å. A learned potential proposes how the ions follow a strain or a field, and directions in which it slides are pinned. That can leave one cell's modulus a fifth too high. The moduli are Voigt's averages, an upper bound. Neighbours are counted within 1.32 times the cation's usual distance to its three nearest anions, and their means are over the cations. The mean bond length averages each kind of bond's median. The formation energy is from the elements' crystals and molecules, whose runs had their own cutoff and k-meshes, with no correction. The electrons' responses are plain r²SCAN's. The spectrum is of independent electrons on a finer mesh, with the empty bands raised by HSE06's shift. Tauc's line is fitted where α is 30,000 to 200,000 per cm, and no gap is given where it ends well below the cells' lowest transitions. The index is at 633 nm, from ε∞ in a finite field, with that spectrum's dispersion.", "check_against_measurements": {"summary": "Against measurements on dense films and bulk glasses of oxides and oxynitrides, this method's mean error, and its root-mean-square error in a change, were: density 1% low and 5% (45 cases); Young's modulus 18% low and 21% (29 cases); index 1% high and 3% (34 cases); dielectric constant κ 3% low and 37% (76 cases); Tauc gap 13% low and 23% (31 cases, and 1 with no value). Over amorphous materials of all sorts, they were 1% high and 2% for 50 bond lengths, and 1% high and 13% for 53 coordination numbers. No formation energy or thermal conductivity was compared.", "properties": {"density": {"bar": "met", "least_change_taken_as_resolved": "12%"}, "Young's modulus": {"bar": "missed, with an error in a change of 21% (23% among films), against a bar of 11% and 64% for predicting no change", "least_change_taken_as_resolved": "26%"}, "refractive index": {"bar": "missed, with an error in a change of 4.1% among films, against a bar of 3.5% and 19% for predicting no change", "least_change_taken_as_resolved": "7%"}, "dielectric constant κ": {"bar": "missed, with an error in a change of 37% (45% among films), against a bar of 15% and 90% for predicting no change", "least_change_taken_as_resolved": "57%"}, "Tauc gap": {"bar": "missed, with an error in a change of 23%, against a bar of 9% and 39% for predicting no change", "least_change_taken_as_resolved": "26%"}, "mean bond length": {"bar": "missed, with an error in a change of 2.7% among films, against a bar of 2% and 22% for predicting no change", "least_change_taken_as_resolved": "4%"}, "mean coordination number": {"bar": "missed, with an error in a change of 13% (15% among films), against a bar of 10% and 69% for predicting no change", "least_change_taken_as_resolved": "17%"}}}, "atoms_in_the_cell": {"B": 6, "O": 65, "Si": 21, "Zr": 7}, "density_g_per_cm3": 2.782, "youngs_modulus_gpa": 56.835, "mean_coordination": 4.118, "mean_bond_length_angstrom": 1.705, "formation_energy_ev_per_atom": -3.001, "static_dielectric_constant": 5.727, "refractive_index": 1.602, "tauc_gap_ev": 6.019, "bulk_modulus_gpa": 39.801, "shear_modulus_gpa": 22.518, "electronic_dielectric_constant": 2.522, "hse06_gap_between_levels_at_gamma_ev": 5.864, "failures": [], "structure_from_the_learned_potential": {"cubic_cell_side_angstrom": 11.189, "positions_angstrom": {"B": [[1.498, 1.113, 0.223], [3.643, 7.398, 3.722], [9.912, 8.685, 5.626], [7.375, 2.22, 9.528], [1.847, 0.836, 4.95], [5.799, 7.386, 4.752]], "O": [[2.806, 8.36, 4.25], [7.513, 1.896, 3.621], [4.971, 8.35, 10.959], [2.415, 0.678, 7.627], [6.532, 3.203, 1.46], [10.061, 5.171, 1.181], [7.569, 0.774, 1.249], [8.137, 7.545, 9.724], [7.98, 5.119, 2.892], [9.06, 9.983, 9.077], [6.218, 9.919, 2.201], [5.492, 8.088, 5.861], [1.347, 4.293, 0.74], [0.59, 6.437, 10.712], [0.732, 4.179, 5.538], [7.381, 5.252, 11.087], [6.809, 6.479, 4.781], [7.376, 3.907, 5.195], [10.353, 3.283, 7.672], [5.652, 6.946, 8.632], [7.103, 10.368, 7.07], [2.271, 3.518, 7.397], [8.135, 7.342, 7.177], [3.924, 10.294, 5.973], [5.623, 9.988, 8.95], [0.695, 1.397, 5.322], [8.663, 2.635, 9.561], [0.65, 3.293, 3.062], [1.868, 10.729, 4.401], [0.932, 8.747, 9.304], [1.03, 10.997, 0.383], [8.892, 10.009, 2.363], [9.267, 7.375, 2.309], [5.042, 0.994, 7.335], [5.001, 7.536, 3.647], [1.992, 6.125, 6.873], [7.205, 1.025, 8.829], [8.45, 1.493, 6.147], [1.765, 9.18, 6.64], [10.411, 6.921, 8.479], [1.866, 1.774, 1.366], [10.225, 8.596, 11.069], [3.2, 10.064, 9.71], [5.405, 4.671, 3.556], [9.068, 8.671, 4.556], [6.346, 2.869, 10.1], [11.037, 0.593, 8.113], [3.517, 10.247, 2.242], [3.363, 4.532, 5.185], [1.571, 8.44, 0.727], [7.737, 9.525, 0.098], [3.125, 6.223, 3.275], [10.775, 7.668, 5.838], [8.591, 5.075, 8.565], [4.975, 4.964, 11.098], [0.021, 9.124, 3.007], [3.186, 3.696, 2.601], [1.621, 1.49, 10.133], [4.973, 10.981, 0.173], [5.247, 1.13, 2.437], [9.739, 3.043, 4.52], [10.688, 4.175, 10.062], [10.45, 5.449, 3.733], [3.076, 1.426, 5.302], [9.922, 9.798, 6.418]], "Si": [[3.668, 0.597, 6.586], [6.724, 1.798, 2.217], [8.854, 6.659, 8.449], [6.32, 4.041, 0.09], [4.924, 10.853, 1.81], [8.863, 8.965, 10.278], [1.78, 3.303, 1.922], [6.899, 5.012, 4.101], [2.614, 9.554, 5.338], [3.799, 4.763, 3.638], [9.412, 5.786, 2.522], [9.574, 3.835, 8.959], [10.976, 4.0, 4.219], [7.613, 10.352, 1.482], [4.645, 9.786, 10.319], [0.536, 8.037, 10.74], [6.167, 0.076, 8.036], [8.257, 2.534, 4.932], [9.646, 8.765, 3.054], [2.157, 4.652, 6.26], [0.062, 5.032, 0.1]], "Zr": [[0.756, 2.244, 7.152], [1.567, 9.873, 2.025], [6.484, 8.327, 7.492], [0.771, 7.581, 7.389], [9.156, 0.039, 7.447], [5.949, 6.633, 10.516], [1.479, 10.855, 9.179]]}}, "structure_relaxed_by_dft": {"cubic_cell_side_angstrom": 11.167, "positions_angstrom": {"B": [[1.469, 1.111, 0.2], [3.641, 7.385, 3.692], [9.874, 8.66, 5.643], [7.395, 2.202, 9.495], [1.841, 0.841, 4.928], [5.791, 7.391, 4.706]], "O": [[2.807, 8.323, 4.262], [7.511, 1.912, 3.623], [4.909, 8.345, 10.95], [2.398, 0.687, 7.614], [6.51, 3.196, 1.453], [10.064, 5.17, 1.167], [7.551, 0.775, 1.252], [8.082, 7.541, 9.665], [8.01, 5.085, 2.889], [9.054, 9.977, 9.09], [6.2, 9.901, 2.213], [5.449, 8.056, 5.836], [1.361, 4.251, 0.735], [0.631, 6.418, 10.689], [0.789, 4.152, 5.527], [7.311, 5.283, 11.086], [6.819, 6.5, 4.729], [7.374, 3.922, 5.202], [10.371, 3.34, 7.617], [5.602, 6.917, 8.599], [7.086, 10.33, 7.057], [2.314, 3.523, 7.405], [8.104, 7.299, 7.131], [3.907, 10.272, 5.975], [5.597, 9.966, 8.944], [0.684, 1.379, 5.31], [8.696, 2.585, 9.478], [0.666, 3.25, 3.061], [1.881, 10.713, 4.369], [0.909, 8.735, 9.292], [0.962, 10.978, 0.335], [8.886, 9.99, 2.349], [9.278, 7.36, 2.339], [5.034, 0.994, 7.329], [4.999, 7.544, 3.593], [2.02, 6.131, 6.861], [7.197, 0.993, 8.827], [8.416, 1.512, 6.169], [1.725, 9.184, 6.62], [10.381, 6.896, 8.468], [1.86, 1.726, 1.369], [10.173, 8.528, 11.055], [3.168, 10.069, 9.688], [5.424, 4.669, 3.528], [9.031, 8.689, 4.565], [6.386, 2.874, 10.068], [11.007, 0.633, 8.093], [3.496, 10.215, 2.237], [3.401, 4.541, 5.174], [1.547, 8.456, 0.742], [7.694, 9.492, 0.105], [3.134, 6.201, 3.237], [10.737, 7.629, 5.834], [8.556, 5.053, 8.573], [4.906, 4.895, 11.036], [0.031, 9.131, 3.044], [3.202, 3.662, 2.598], [1.605, 1.511, 10.094], [4.955, 10.975, 0.181], [5.233, 1.128, 2.457], [9.74, 3.039, 4.547], [10.68, 4.159, 10.037], [10.485, 5.43, 3.725], [3.068, 1.436, 5.298], [9.899, 9.76, 6.46]], "Si": [[3.657, 0.602, 6.583], [6.709, 1.801, 2.226], [8.82, 6.637, 8.418], [6.289, 4.027, 0.085], [4.906, 10.832, 1.82], [8.819, 8.93, 10.263], [1.795, 3.262, 1.921], [6.913, 5.017, 4.086], [2.601, 9.531, 5.321], [3.817, 4.748, 3.617], [9.434, 5.77, 2.524], [9.577, 3.83, 8.92], [10.988, 3.975, 4.222], [7.593, 10.328, 1.486], [4.611, 9.784, 10.303], [0.524, 8.019, 10.73], [6.152, 0.062, 8.025], [8.249, 2.547, 4.942], [9.634, 8.76, 3.071], [2.206, 4.653, 6.26], [0.091, 5.014, 0.094]], "Zr": [[0.786, 2.266, 7.129], [1.535, 9.909, 2.021], [6.455, 8.289, 7.464], [0.767, 7.567, 7.38], [9.134, 0.051, 7.462], [5.833, 6.6, 10.493], [1.436, 10.84, 9.158]]}}, "run_times": ["melt and quench on the learned potential PET-MAD-S 1.6 (with VASP's single points, to correct its pressure), 6 runs (99 to 100 atoms): 6,060 to 8,789 s each on 4 vCPUs (AMD EPYC).", "r²SCAN+rVV10 relaxation in VASP, 6 runs (99 to 100 atoms): 344 to 1,325 s each on 16 vCPUs (AMD EPYC, Intel Xeon).", "r²SCAN response to a field in VASP, 4 runs (99 to 100 atoms): 915 to 2,468 s each on 16 vCPUs (AMD EPYC, Intel Xeon).", "r²SCAN response to a field in VASP (again, by damped steps, as the Born charges had missed their sum rule), 2 runs (99 to 100 atoms): 2,139 to 2,649 s each on 16 vCPUs (AMD EPYC).", "r²SCAN+rVV10 force constants in VASP, 4 runs (99 to 100 atoms): 369 to 708 s each on 16 vCPUs (AMD EPYC, Intel Xeon).", "r²SCAN+rVV10 elastic constants in VASP, 6 runs (99 to 100 atoms): 882 to 1,860 s each on 16 vCPUs (AMD EPYC, Intel Xeon).", "HSE06 levels in VASP, 4 runs (99 to 100 atoms): 175 to 199 s each on 16 vCPUs (AMD EPYC).", "r²SCAN optical spectrum in VASP, 4 runs (99 to 100 atoms): 356 to 986 s each on 16 vCPUs (AMD EPYC, Intel Xeon)."]}